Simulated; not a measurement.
{"formula": "Ba3P4", "space_group": "Fdd2", "property": "relaxed structure and formation energy", "method": {"name": "r²SCAN+rVV10", "program": "dft", "known_error": "On compounds with a large volume per atom in our tests, it missed measured formation enthalpies by 0.06 eV per atom and volumes by 1.7% on average. Its competing phases and elements may have used any of our builds. Put on one zero, their energies agreed within 0.13 meV per atom in nine of ten, but about one magnetic run in fifty ended in another state."}, "notes": ["A learned potential took the relaxation's first steps, and DFT finished it. No distortion of lower symmetry was looked for, except any that an order of spins or orbitals brings, so the crystal may be unstable against one.", "The hull is built from a list of measured and predicted phases of these elements, in the same method. Most of those were relaxed by a learned potential and then loosely by DFT, which in a few left the potential's cell as it was.", "A label such as Ba1 counts that element's sites, in the structure's order.", "The formation energy is relative to bcc Ba and black P (measured enthalpies usually start from red P or else from white P, which lies higher).", "Our list of phases has no other structure of this formula, so none was compared."], "caution": "Some of these results are doubtful; see the notes after them.", "structure": {"cell": {"a": 14.838, "b": 18.179, "c": 6.19}, "sites": [["Ba", "8a", 0, 0, 0], ["Ba", "16b", 0.0055, 0.1692, 0.4922], ["P", "16b", 0.0778, 0.4968, 0.0068], ["P", "16b", 0.097, 0.1729, 0.98]], "relaxed_in": "r²SCAN+rVV10", "before_relaxation": {"source": "a measured one from the Crystallography Open Database", "space_group": "Fdd2", "cell": {"a": 14.851, "b": 18.236, "c": 6.15}, "sites": [["Ba", "8a", 0, 0, 0], ["Ba", "16b", 0.0047, 0.1687, 0.4942], ["P", "16b", 0.0782, 0.4976, 0.0035], ["P", "16b", 0.0967, 0.1739, 0.9786]]}}, "values": {"formation_energy_eV_per_atom": -1.186, "energy_above_hull_meV_per_atom": 0, "cohesive_energy_eV_per_atom": 4.17, "band_gap_eV": 0.65, "gap_is_direct": true, "least_direct_gap_eV": 0.65, "density_g_per_cm3": 4.26, "volume_Å3_per_atom": 29.82, "magnetic_order": "none", "dimensions_of_bonding": 3, "is_polar": true, "nearest_neighbours_Å": {"P–P": 2.23, "Ba–P": 3.15}, "neighbours": {"Ba1": "8 P at 3.15 to 3.46 Å", "Ba2": "8 P at 3.24 to 3.45 Å", "P1": "2 P at 2.23 and 2.31 Å (122° apart) and 6 Ba at 3.26 to 3.38 Å", "P2": "1 P at 2.23 Å and 6 Ba at 3.15 to 3.46 Å"}, "lowest_mixture_of_other_formulas": [{"formula": "Ba5P9", "space_group": "Fdd2", "share_of_atoms": 0.5, "formation_energy_eV_per_atom": -1.058, "structure_is_from": "the Materials Project"}, {"formula": "BaP", "space_group": "P-62m", "share_of_atoms": 0.5, "formation_energy_eV_per_atom": -1.242, "structure_is_by_analogy": true}], "energy_above_that_mixture_meV_per_atom": -36}, "measured": ["Measured at an unlisted temperature: a = 14.851 Å, b = 18.236 Å and c = 6.150 Å (Zeitschrift für anorganische und allgemeine Chemie 510, 61, 1984; COD 1537252). The relaxed volume is 0.2% larger. In the measured cell, the relaxed fractional coordinates put every atom within 0.03 Å of its measured place.", "Measured: volume 29.74 Å³/atom (diffraction)."], "notes_on_the_results": {"notes": ["With a gap as narrow as this crystal's, r²SCAN+rVV10 can put the wrong valley lowest, as it does in Ge.", "Through its 8 P, Ba1 shares faces with 6 Ba, edges with 6 Ba, and corners with 8 Ba. Through its 8 P, Ba2 shares faces with 7 Ba, edges with 5 Ba, and corners with 8 Ba.", "The relaxed crystal is itself among the listed phases, one from the Materials Project, and the Materials Project or the COD lists a sample in its space group.", "No moments survive from a start with parallel spins.", "The band gap is direct, at Γ.", "At its size, the gap in r²SCAN+rVV10 is typically 20 to 40% too narrow, by our tests, and can be under half the real one."]}, "run_times": {"relaxation_and_ground_state": ["r²SCAN+rVV10 single point, 2 runs (14 atoms): 15 s (96 k-points) and 54 s (24 k-points, spin-polarised) on 4 vCPUs.", "r²SCAN+rVV10 relaxation (14 atoms, 48 k-points, 5 steps): 7 s on 16 vCPUs (AMD EPYC).", "r²SCAN+rVV10 single point with band energies (14 atoms, 75 k-points, bands at 88 k-points): 19 s on 16 vCPUs (AMD EPYC).", "r²SCAN+rVV10 single point with band energies (14 atoms, 75 k-points, bands at 4 k-points): 19 s on 4 vCPUs (AMD EPYC).", "Together these used 13 vCPU-minutes."]}}